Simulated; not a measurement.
{"formula": "Be2SiO4", "space_group": "R-3", "property": "the elastic constants, and the bulk, shear and Young's moduli, in a hybrid", "method": {"name": "small strains in a hybrid, starting from the crystal as relaxed in r²SCANh", "program": "dft", "run_in": "r²SCANh", "as_run": ["The DFT code strained the relaxed crystal in r²SCANh. Its stresses are corrected for a coarse k-mesh by runs of r²SCAN."], "in_general": "The crystal is strained slightly along each independent direction, in the hybrid that relaxed it and its own magnetic order. Each cell's atoms are relaxed on a coarse k-mesh, and r²SCAN's change of stress on a fine one corrects for that, except in a magnetic or correlated insulator, or where a strain nearly closes r²SCAN's gap. The moduli are Hill's means at 0 K. The DFT code relaxes the crystal and each strained cell's atoms, and gives the stresses. Our own scripts combine them and fit the constants."}, "notes": ["The DFT code strained the relaxed crystal in r²SCANh. Its stresses are corrected for a coarse k-mesh by runs of r²SCAN."], "values": {"bulk_modulus_in_GPa": 194, "shear_modulus_in_GPa": 106, "Young's_modulus_in_GPa": 269}, "structure": {"cell": {"a": 12.437, "c": 8.223}, "sites": [["Be", "18f", 0.0155, 0.2099, 0.4156], ["Be", "18f", 0.0174, 0.2116, 0.0844], ["Si", "18f", 0.0158, 0.2115, 0.7499], ["O", "18f", 0, 0.6671, 0.5834], ["O", "18f", 0.0866, 0.2089, 0.5848], ["O", "18f", 0.088, 0.2095, 0.2498], ["O", "18f", 0.0876, 0.2099, 0.9152]], "relaxed_in": "r²SCANh", "starting_structure": "a measured one from the Crystallography Open Database"}, "notes_on_the_results": {"notes": ["Elastic constants in GPa (atoms relaxed under strains of about 1%, x along a and y in the plane of a and b): C₁₁ = 341, C₁₂ = 144, C₁₃ = 92.8, C₃₃ = 411, C₄₄ = 93.4, C₁₄ = 0.3, C₁₅ = 0.0.", "A polycrystal, by Hill's mean: bulk modulus 194 GPa, shear modulus 106 GPa, Young's modulus 269 GPa, Poisson's ratio 0.27.", "Held at r²SCANh's lattice and not its own, and with its atoms relaxed, r²SCAN gives a bulk modulus of 196 GPa and a shear modulus of 104 GPa."]}, "run_times": {"this_calculation": ["r²SCAN relaxation in a fixed cell for the elastic constants, 5 runs (42 atoms, 4×4×4 k-mesh, 4 steps): 9 to 85 s each on 16 vCPUs, summing to 3.1 min.", "r²SCANh relaxation in a fixed cell for the elastic constants, 4 runs (42 atoms, 2×2×2 k-mesh): from 11 s (2 steps) to 16 s (3 steps) on 16 vCPUs (AMD EPYC), summing to 53 s.", "r²SCAN single point for the elastic constants, 4 runs (42 atoms, 2×2×2 k-mesh): 8 s each on 4 vCPUs (AMD EPYC), summing to 32 s.", "r²SCAN single point for the elastic constants, 4 runs (42 atoms, 4×4×4 k-mesh): 8 to 13 s each on 16 vCPUs, summing to 40 s.", "Together these used 77 vCPU-minutes."]}}